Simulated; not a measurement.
{"series": "Permittivity and gap: perovskite SrTiO₃ with 1 Y for Ti and 1 M for Ti in 8 formula units, in the lowest arrangement found, stress-free", "what_changes": "M", "about": "These values are gathered from the members' own records, and the series may have further members that aren't given here. A pair of members is compared in the methods that have both. The methods disagree on it if two put it in opposite orders, each by more than any stated margin, and it's otherwise too close to tell if one is within that margin. Signs are counted likewise. A percentage is null where the mean size is within the margin. Agreement between methods doesn't show that they're right.", "quantities": [{"quantity": "1000 over the mean static permittivity", "methods_and_checks": ["DFT in VASP at 0 K, in small ordered cells, from structures that the learned potential PET-MAD proposed. Each functional has its own relaxations. A ferroelectric cell's permittivity is that of one frozen domain. So a dopant or strain that makes it more polar can lower it here, and yet raise it at room temperature, by bringing the Curie point nearer. No such permittivity has a check against measurements. Of the checks against measurements that bear on such cells, r²SCAN+rVV10 passed 2 and missed 3, as the members' records say. It missed the check of changes with doping and alloying. A doped cell is one arrangement in one shape of cell, either of which can decide the sign of a change. Undoped SrTiO₃ is slightly ferroelectric here in r²SCAN+rVV10 and PBEsol, but not in the LDA, so a change that undoes this can raise its permittivity. The real crystal isn't polar even when cold, because of its ions' quantum motion, which is left out here."], "members": [{"member": "Nb", "note": "As the cell repeats, its added Nb and Y atoms form endless rows of sites under 4 Å apart. By formal charges, its ions' shifts give a polarisation in µC/cm² of 22.4 in r²SCAN+rVV10, 24.9 in PBEsol and 21.5 in the LDA. Its own record lists a doubt.", "r²SCAN+rVV10": 17.2, "PBEsol": 18.8, "LDA": 15.7}, {"member": "Ta", "note": "As the cell repeats, its added Ta and Y atoms form endless rows of sites under 4 Å apart. By formal charges, its ions' shifts give a polarisation in µC/cm² of 21.3 in r²SCAN+rVV10, 23.9 in PBEsol and 20.7 in the LDA. Its own record lists a doubt.", "r²SCAN+rVV10": 14.7, "PBEsol": 17.0, "LDA": 14.6}], "agreement": {"margin": 0.4, "all methods": {"on_each_member's_sign": {"agree": 2, "disagree": 0}, "on_each_pair's_order": {"agree": 1, "disagree": 0}}, "PBEsol against r²SCAN+rVV10": {"on_each_member's_sign": {"agree": 2, "disagree": 0}, "on_each_pair's_order": {"agree": 1, "disagree": 0}, "mean_difference": 1.95, "mean_absolute_difference_as_percent_of_the_mean_size": 12.2, "mean_absolute_difference_in_changes_between_members_as_percent_of_their_mean_size": 28.0}, "LDA against r²SCAN+rVV10": {"on_each_member's_sign": {"agree": 2, "disagree": 0}, "on_each_pair's_order": {"agree": 1, "disagree": 0}, "mean_difference": -0.8, "mean_absolute_difference_as_percent_of_the_mean_size": 5.0, "mean_absolute_difference_in_changes_between_members_as_percent_of_their_mean_size": 56.0}}}, {"quantity": "the permittivity between fields of ±1 MV/cm along the most polarisable axis", "methods_and_checks": ["DFT in VASP at 0 K, in small ordered cells, from structures that the learned potential PET-MAD proposed. Each functional has its own relaxations. Of the checks against measurements that bear on such cells, r²SCAN+rVV10 passed none and missed 1, as the members' records say. A doped cell is one arrangement in one shape of cell, either of which can decide the sign of a change."], "members": [{"member": "Nb", "note": "As the cell repeats, its added Nb and Y atoms form endless rows of sites under 4 Å apart. Its own record lists a doubt.", "r²SCAN+rVV10": 150.0, "PBEsol": 95.1, "LDA": 130.0}, {"member": "Ta", "note": "As the cell repeats, its added Ta and Y atoms form endless rows of sites under 4 Å apart. The field switches it in every functional. Its own record lists a doubt.", "r²SCAN+rVV10": 218.0, "PBEsol": 235.0, "LDA": 222.0}], "agreement": {"margin": 6.5, "all methods": {"on_each_member's_sign": {"agree": 2, "disagree": 0}, "on_each_pair's_order": {"agree": 1, "disagree": 0}}, "PBEsol against r²SCAN+rVV10": {"on_each_member's_sign": {"agree": 2, "disagree": 0}, "on_each_pair's_order": {"agree": 1, "disagree": 0}, "mean_difference": -19.0, "mean_absolute_difference_as_percent_of_the_mean_size": 19.5, "mean_absolute_difference_in_changes_between_members_as_percent_of_their_mean_size": 105.7}, "LDA against r²SCAN+rVV10": {"on_each_member's_sign": {"agree": 2, "disagree": 0}, "on_each_pair's_order": {"agree": 1, "disagree": 0}, "mean_difference": -8.0, "mean_absolute_difference_as_percent_of_the_mean_size": 6.5, "mean_absolute_difference_in_changes_between_members_as_percent_of_their_mean_size": 35.3}}}, {"quantity": "the gap, in eV", "methods_and_checks": ["DFT in VASP at 0 K, in small ordered cells, from structures that the learned potential PET-MAD proposed. Each functional has its own relaxations, but for the hybrids and any G₀W₀, which are on the r²SCAN+rVV10 structures. Of the checks against measurements that bear on such cells, HSE06 passed 1 and missed none, as the members' records say. A doped cell is one arrangement in one shape of cell, either of which can decide the sign of a change."], "members": [{"member": "Nb", "note": "As the cell repeats, its added Nb and Y atoms form endless rows of sites under 4 Å apart. Its own record lists a doubt.", "r²SCAN+rVV10": 2.55, "PBEsol": 2.22, "LDA": 2.09, "HSE06": 3.66, "dielectric-dependent hybrid": 3.82}, {"member": "Ta", "note": "As the cell repeats, its added Ta and Y atoms form endless rows of sites under 4 Å apart. Its own record lists a doubt.", "r²SCAN+rVV10": 2.51, "PBEsol": 2.19, "LDA": 2.1, "HSE06": 3.64, "dielectric-dependent hybrid": 3.8}], "agreement": {"margin": 0.02, "all methods": {"on_each_member's_sign": {"agree": 2, "disagree": 0}, "on_each_pair's_order": {"agree": 0, "disagree": 0, "too_close_to_tell": 1}}, "PBEsol against r²SCAN+rVV10": {"on_each_member's_sign": {"agree": 2, "disagree": 0}, "on_each_pair's_order": {"agree": 1, "disagree": 0}, "mean_difference": -0.325, "mean_absolute_difference_as_percent_of_the_mean_size": 12.8, "mean_absolute_difference_in_changes_between_members_as_percent_of_their_mean_size": 25.0}, "LDA against r²SCAN+rVV10": {"on_each_member's_sign": {"agree": 2, "disagree": 0}, "on_each_pair's_order": {"agree": 0, "disagree": 0, "too_close_to_tell": 1}, "mean_difference": -0.435, "mean_absolute_difference_as_percent_of_the_mean_size": 17.2, "mean_absolute_difference_in_changes_between_members_as_percent_of_their_mean_size": 125.0}, "HSE06 against r²SCAN+rVV10": {"on_each_member's_sign": {"agree": 2, "disagree": 0}, "on_each_pair's_order": {"agree": 0, "disagree": 0, "too_close_to_tell": 1}, "mean_difference": 1.12, "mean_absolute_difference_as_percent_of_the_mean_size": 44.3, "mean_absolute_difference_in_changes_between_members_as_percent_of_their_mean_size": 50.0}, "dielectric-dependent hybrid against r²SCAN+rVV10": {"on_each_member's_sign": {"agree": 2, "disagree": 0}, "on_each_pair's_order": {"agree": 0, "disagree": 0, "too_close_to_tell": 1}, "mean_difference": 1.28, "mean_absolute_difference_as_percent_of_the_mean_size": 50.6, "mean_absolute_difference_in_changes_between_members_as_percent_of_their_mean_size": 50.0}}}]}